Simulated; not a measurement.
{"formula": "ZrSiO4", "space_group": "I4_1/amd", "property": "the elastic constants, and the bulk, shear and Young's moduli", "method": {"name": "small strains, starting from the crystal as relaxed in PBEsol", "program": "our DFT code", "run_in": "PBEsol", "as_run": ["Our DFT code strained the relaxed crystal, in PBEsol."], "in_general": "The cell is strained slightly along each independent direction, its atoms are relaxed, and the elastic constants are read from the stresses, in the ground state's own method and magnetic order. The moduli are Hill's means for a dense polycrystal at 0 K. They say how a perfect crystal gives at first, and nothing of when it yields or breaks. Our DFT code, VASP or ABINIT gives the forces and stresses, and our own scripts fit the constants to them. Outside our DFT code they also relax the atoms, and they correct VASP's stress for its cutoff."}, "notes": ["Our DFT code strained the relaxed crystal, in PBEsol."], "values": {"bulk_modulus_in_GPa": 220, "shear_modulus_in_GPa": 101, "Young's_modulus_in_GPa": 264}, "structure": {"origin_choice": 2, "cell": {"a": 6.616, "c": 5.977}, "sites": [["Zr", "4a", 0, 0.75, 0.125], ["Si", "4b", 0, 0.25, 0.375], ["O", "16h", 0, 0.0656, 0.1941]], "relaxed_in": "PBEsol", "starting_structure": "a measured one from the Crystallography Open Database"}, "notes_on_the_results": {"notes": ["Elastic constants in GPa (atoms relaxed under strains of about 1%, x along a and y in the plane of a and b): C₁₁ = 403, C₁₂ = 67.2, C₁₃ = 150, C₃₃ = 466, C₄₄ = 104, C₆₆ = 46.3.", "A polycrystal, by Hill's mean: bulk modulus 220 GPa, shear modulus 101 GPa, Young's modulus 264 GPa, Poisson's ratio 0.30."]}, "run_times": {"this_calculation": ["Our DFT code, PBEsol relaxation in a fixed cell for the elastic constants, 4 runs (12 atoms, 144 k-points): from 11 s (4 steps) to 22 s (6 steps) on 4 vCPUs (Intel Xeon), summing to 64 s."]}}